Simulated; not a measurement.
{"formula": "YSeCl", "space_group": "Pmmn", "property": "orbital make-up of the electronic states", "method": {"name": "r²SCAN+rVV10, with Löwdin's projections of the states", "program": "our DFT code", "known_error": "In our tests on 61 crystals, our DFT code and VASP agreed within 0.05 eV on a centre and 1 point on a share nine times in ten, but another choice of orbitals often changes a share by 10 to 60% of itself, and typically moves a centre by 0.1 eV, or by 0.3 for an early metal's d and 0.7 for a metal's p."}, "notes": ["Our DFT code projects the states on free atoms' orbitals, made orthogonal by Löwdin's method, and our own script averages over energy, so counts and shares are approximate.", "A shell's centre is the mean energy of the middle 80% of its filled states, over all its element's atoms, and its marks are the means around their 10% and 90% points. Its count includes its share of the bonds, so a formally empty shell has one too.", "Energies are from the valence-band top, and states are counted down to −17 eV. A shell may have gaps between its marks, so its centre is a mean and needn't be a level. Weight in a distant band can pull a mark far out, and the centre too.", "The shares of the highest filled and the lowest empty state are means over any states that are degenerate with them. Those within 0.3 eV can differ, since a flatter band nearby can outweigh that state.", "The rest of the states lies in shells that aren't named, such as most elements' outer s, or in no orbital, as between the atoms. Most metals' empty p shells aren't projected on, so their neighbours' counts and shares take in part of that weight.", "The d shell of Y is wide enough to take in part of the neighbours' states, so its weight in the filled states can be too high.", "These states are calculated without spin–orbit coupling, which would split Se 4p.", "The remaining notes are on the crystal's structure and ground state.", "The gap in r²SCAN+rVV10 is typically 20 to 30% too narrow, by our tests."], "caution": "The crystal's structure or ground state is in some doubt; see the notes after the results.", "values": {"filled_shells": {"Y 4d": {"electrons_per_atom": 1.7, "centre_eV": null, "lower_mark_eV": null, "upper_mark_eV": -1.0}, "Se 4p": {"electrons_per_atom": 4.7, "centre_eV": -1.54, "lower_mark_eV": -3.0, "upper_mark_eV": -0.6}, "Cl 3p": {"electrons_per_atom": 5.4, "centre_eV": -3.07, "lower_mark_eV": -3.7, "upper_mark_eV": -1.9}}, "shares_within_0.3_eV_of_the_valence_band_top_percent": {"Se 4p": 84, "Y 4d": 9, "Cl 3p": 6, "the rest": 1}, "shares_within_0.3_eV_of_the_conduction_band_bottom_percent": {"Y 4d": 81, "Se 4p": 7, "Cl 3p": 5, "the rest": 7}, "shares_of_the_highest_filled_state_percent": {"Se 4p": 85, "Y 4d": 8, "Cl 3p": 6, "the rest": 1}, "shares_of_the_lowest_empty_state_percent": {"Y 4d": 81, "Se 4p": 9, "Cl 3p": 4, "the rest": 5}}, "structure": {"origin_choice": 2, "cell": {"a": 4.042, "b": 5.61, "c": 7.55}, "sites": [["Y", "2a", 0.25, 0.25, 0.1571], ["Se", "2b", 0.25, 0.75, 0.1121], ["Cl", "2b", 0.25, 0.75, 0.6137]], "relaxed_in": "r²SCAN+rVV10", "starting_structure": "a calculated one, made by putting other elements into a structure from the Materials Project or the Crystallography Open Database and relaxing it with the learned potential PET-OMat"}, "ground_state": {"method": "r²SCAN+rVV10", "program": "our DFT code", "energy_above_hull_meV_per_atom": 11, "magnetic_order": "none"}, "notes_on_the_results": {"notes": ["Part of Y 4d lies far down, among the s bands, which pull its lower mark down to −12.0 eV, and can pull its centre too, which comes out at −3.29 eV, so neither is given as a value.", "The remaining notes are on the crystal's structure and ground state.", "Learned potentials relaxed some other structures of this formula and put them higher, and DFT didn't calculate them, so one may still be lower."]}, "run_times": {"this_property": ["Our DFT code, r²SCAN+rVV10 single point with density of states (6 atoms, 120 k-points, 1,120-point k-mesh for the density of states): 18 s on 16 vCPUs (Intel Xeon)."]}}